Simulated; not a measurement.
{"formula": "SrAl2O4", "space_group": "P6_3", "property": "point defect", "of": {"defect": "Pm on Sr's site", "site": ["Sr", "2b", "1/3", "2/3", 0.478]}, "method": {"name": "HSE06 supercell at one k-point, with the atoms held where r²SCAN left them after a search in PBEsol, and corrected for its size, with the 4f electrons of Pm held in the core, as many as Pm³⁺ has", "program": "VASP 6.6.1, with our DFT code for the band gap and the permittivities, and pydefect 0.10.1 for the correction", "known_error": "This sort of defect wasn't checked systematically, but donors' levels deeper than 0.1 eV were 0.3 eV from measured ones on average, and anion vacancies' 0.5 eV; any level at which the 4f shell of Pm gains or loses an electron is missing, and so is any charge that needs one."}, "notes": ["Only the nearest neighbours are listed, so longer bonds may be left out.", "The remaining notes are on the crystal's structure and ground state.", "A real form can lie above another if it is made at high pressure or temperature. DFT can also misrank two forms, as r²SCAN puts rutile above anatase, and hcp Co above bcc.", "The gap in r²SCAN is typically 20 to 30% too narrow, by our tests."], "caution": "Some of these results are doubtful; see the notes after them.", "values": {"host_band_gap_eV": 5.83, "stable_charges": [1, 0], "further_charges_may_be_stable": true, "transition_levels": [{"charges": "+1/0", "above_valence_band_eV": null, "below_conduction_band_eV": null}]}, "structure": {"cell": {"a": 8.905, "c": 8.401}, "sites": [["Sr", "2a", 0, 0, 0], ["Sr", "2b", "1/3", "2/3", 0.0163], ["Sr", "2b", "1/3", "2/3", 0.478], ["Al", "6c", 0.016, 0.3391, 0.3122], ["Al", "6c", 0.0201, 0.3364, 0.7045], ["O", "6c", 0.0935, 0.5514, 0.2397], ["O", "6c", 0.0948, 0.3677, 0.5079], ["O", "6c", 0.1113, 0.231, 0.2202], ["O", "6c", 0.2081, 0.418, 0.8214]], "relaxed_in": "r²SCAN", "starting_structure": "a calculated one from the Materials Project"}, "ground_state": {"method": "r²SCAN", "program": "our DFT code", "energy_above_hull_meV_per_atom": 7, "magnetic_order": "none"}, "notes_on_the_results": {"notes": ["Charges from +1 to −1 were calculated, in a supercell of 126 atoms whose images lie 12.2 Å apart. There, at one mean-value k-point, away from Γ, VASP relaxed 13 defect structures with PBEsol, and then, with r²SCAN, the best at each charge that the defect held. A relaxation stops, often at its first step in the second functional, once it is predicted to gain under 4 meV more in the first or 8 meV in the second, and that gain is counted. One that runs out of steps may have up to 50 meV left. The size correction (after Kumagai and Oba) uses a static permittivity of 10.0 to 10.1 by axis. Of three sites it is on the one that is lowest at a charge of +1, by 0.21 and 0.39 eV in PBEsol. Its other charges were started only there, and on another site its levels may differ.", "VASP then ran HSE06 on two of the defect's structures and on the perfect cell, with the atoms held. Those are the states that were stable in r²SCAN or might become so, and the hybrid hasn't tested any other charge. The valence-band top is the perfect cell's highest level, moved by r²SCAN's step from its k-point to the true top, and the gap of 5.8 eV is HSE06's by our DFT code.", "As the Fermi level rises through the gap, the defect's charge goes from +1 to 0. (+1/0) isn't settled: at a charge of 0, the study in r²SCAN, with self-interaction taken out, traps its electron, and the hybrid binds it less than that study does, and by under 0.6 eV if at all, on a structure from that study. It isn't known whether the defect can turn negative.", "Counting from the valence-band top, the study from r²SCAN's energies, in the same gap, has (+1/0) at 5.27 eV. That study's energy at a charge of 0 isn't plain r²SCAN's, whose self-interaction tends to spread a carrier. The trapped electron's energy is taken from its orbital, as calculated in the same structure without that carrier.", "At a charge of +1, it has 6 O at 2.30 to 2.52 Å, where Sr had 6 O at 2.45 to 2.73 Å.", "With self-interaction taken out, the study in r²SCAN traps an electron 0.56 eV from the conduction-band bottom, at a charge of 0. Methods can differ by half an eV or more on such a carrier, even on one structure.", "The 4f electrons of Pm are held in the core, so any band edge, level or trapping that they would bring is left out. At a charge of −1 the extra electrons spread widely from each of the search's usual starting structures that settled in PBEsol, whose conduction band lies too low. So four distorted starting structures were relaxed again at a k-point where that band lies 0.61 eV higher. The lowest structure that kept those electrons localised was relaxed in r²SCAN at the usual k-point, and kept them there too.", "These further numbers aren't settled. A state at a charge of 0 isn't counted, since a carrier is bound less than in r²SCAN with its self-interaction taken out. If it is counted, then by HSE06's own states, at +1 and 0, (+1/0) lies 0.02 eV inside the conduction band.", "No starting structure put a second electron into the first one's distortion, so a state with two may lie lower than any here, which would deepen its level or add one.", "HSE06 often makes so wide a gap too narrow, by a few tenths of an eV or, in the widest, by over 2 eV, so levels may lie further from one edge or both than is given, and one just inside the true gap may be missed.", "The remaining notes are on the crystal's structure and ground state.", "The crystal lies 7 meV per atom above another structure of this formula, a measured one (COD 2002284) in space group P2_1."]}, "run_times": {"this_property": ["Our DFT code, r²SCAN single point (42 atoms, 3×3×3 k-mesh): 24 s on 4 vCPUs (AMD EPYC).", "Our DFT code, HSE06 single point (42 atoms, 3×3×3 k-mesh): 2.6 min on 16 vCPUs (AMD EPYC).", "Our DFT code, r²SCAN single point with band energies (42 atoms, 4×4×4 k-mesh, bands at 4 k-points): 15 s on 16 vCPUs (AMD EPYC).", "Our DFT code, r²SCAN DFPT Γ-point phonons, permittivity and Born charges with their ground state (42 atoms, 3×3×3 k-mesh, further k-points of its own for the field's response): 3.4 min on 16 vCPUs (AMD EPYC).", "pydefect, finite-size charge corrections, 17 runs: 2 to 7 s each on 4 vCPUs (AMD EPYC), summing to 49 s.", "Its runs, timed or not, include those on the perfect crystal, and the semilocal search for the defect's structures."]}}